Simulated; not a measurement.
{"formula": "Fr3NbF7", "space_group": "Cm", "property": "electric field gradients and quadrupole couplings", "method": {"name": "r²SCAN", "program": "dft", "known_error": "In our tests on 74 crystals, none a known magnet or with a U, 83 quadrupole couplings lay typically 10% from the measured ones, but small ones can be far off, and in four salts with nearly degenerate d orbitals Fe's Mössbauer splittings were mostly 1.6 to 3 times too large."}, "notes": ["The gradients are for atoms at rest. Vzz is the tensor's principal value of largest size. A coupling is the size of eQVzz/h, for the isotope's tabulated quadrupole moment Q (Stone, IAEA, INDC(NDS)-0833, 2021). A site's number counts its element's sites in the structure's order.", "We haven't compared a gradient at Fr1 and Fr2 with measurement, so the known error doesn't cover it.", "The gradients are those of the magnetic state, whose order, uneven filling of the orbitals or slight distortion can give a site a gradient or an asymmetry that the structure's symmetry forbids. Where it makes a site's atoms differ, the largest is given. An NQR line leaves out the hyperfine field of that order, which would split it.", "The values leave out spin–orbit coupling.", "The remaining notes are on the crystal's structure and ground state.", "Nearly all the compounds of Fr from which the hull is built are copies of like elements' compounds, so a missing competing phase is likelier than usual.", "r²SCAN can choose the wrong magnetic order, or give one to a crystal that really has none."], "caution": "Some of these results are doubtful; see the notes after them.", "values": {"sites": {"Fr1": {"Vzz_1e21_V_per_m2": 37.6, "asymmetry": 0.07}, "Fr2": {"Vzz_1e21_V_per_m2": -22.0, "asymmetry": 0.67}, "Nb": {"Vzz_1e21_V_per_m2": -18.1, "asymmetry": 0.05, "Vzz_axis": "at 49° to its shortest bond (to F)", "isotope": "93Nb", "quadrupole_coupling_size_MHz": 140, "highest_NQR_line_MHz": 23.3}, "F1": {"Vzz_1e21_V_per_m2": 8.49, "asymmetry": 0.1}, "F2": {"Vzz_1e21_V_per_m2": -6.21, "asymmetry": 0.92}, "F3": {"Vzz_1e21_V_per_m2": 6.49, "asymmetry": 0.02}, "F4": {"Vzz_1e21_V_per_m2": 7.02, "asymmetry": 0.59}, "F5": {"Vzz_1e21_V_per_m2": 7.46, "asymmetry": 0.49}}}, "structure": {"cell": {"a": 9.289, "b": 9.114, "c": 7.385, "beta": 123.77}, "sites": [["Fr", "2a", 0, 0, 0], ["Fr", "4b", 0.0036, 0.2606, 0.4933], ["Nb", "2a", 0.4591, 0, 0.9602], ["F", "2a", 0.1897, 0, 0.7621], ["F", "2a", 0.372, 0, 0.16], ["F", "2a", 0.6131, 0, 0.8432], ["F", "4b", 0.1317, 0.3522, 0.1811], ["F", "4b", 0.3884, 0.1978, 0.7967]], "relaxed_in": "r²SCAN", "starting_structure": "a guess, made by putting other elements into another crystal's structure, with its cell estimated from like compounds, by learned potentials and a fit to DFT's volumes"}, "ground_state": {"method": "r²SCAN", "program": "dft", "energy_above_hull_meV_per_atom": 30, "magnetic_order": "ferromagnetic", "kind_of_order_is_decided_in_this_method": false}, "notes_on_the_results": {"notes": ["By Löwdin's projections, Nb's d orbitals hold 2.88 electrons, and dxy + dx²−y² − (dxz + dyz)/2 − dz² is −0.69, with z along the axis of Vzz. These counts move charge from anions to cations, so they compare only between sites with like neighbours, and to about 0.03 electron. A positive imbalance makes Vzz more positive, but uneven p orbitals, which aren't counted, often outweigh it.", "Where the asymmetry is near 1, Vzz's sign and axis say little.", "The remaining notes are on the crystal's structure and ground state.", "The magnetic order is undecided, since the lowest states are too close to rank with confidence.", "Without a U, the gap in r²SCAN of a compound with moments on an open d shell can be several times too narrow."]}, "run_times": {"this_property": ["r²SCAN single point with electric field gradients (11 atoms, 150 k-points, spin-polarised): 37 s on 16 vCPUs (Intel Xeon).", "r²SCAN single point (11 atoms, 150 k-points, spin-polarised): 80 s on 16 vCPUs (Intel Xeon).", "Together these used 31 vCPU-minutes."]}}